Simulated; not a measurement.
{"subject": "Diffusion of one Cr adatom on monolayer 1T-SnS₂", "series": ["Adatoms on monolayer 1T-SnS₂, in which the adatom changes", "Cr adatoms on free-standing monolayers, in which the monolayer changes"], "substrate": "The cell has Sn₁₆S₃₂ and one adatom, in 14.62 × 14.62 Å at 60°, and is 18.4 Å high. The sheet is free-standing, with no atom held, and its unstrained r²SCAN+rVV10 lattice constant is 3.655 Å. The clean slab was relaxed in each semilocal method, also from one random shake, which found nothing lower by over 0.02 eV.", "method": {"r²SCAN+rVV10": "Plane-wave PAW in the DFT code, with a cutoff of 510 eV (the middle of a smooth one), 2 × 2 k-points centred on Γ, Gaussian smearing of 0.01 eV extrapolated to zero, and a dipole correction. Spin is collinear, with a free moment. Each site and saddle is converged to 0.03 eV/Å on DFT's own forces, and each saddle's DFT curvature along its path is negative or nearly zero, unless a doubt says otherwise. Forces had an SCF tolerance of 1e-6 eV an atom, which is looser than the default. Each energy had the default, and the program's search for lower electronic states.", "rev-vdW-DF2": "Converged in the same way at its own lattice constant (+0.8%), with a cutoff of 420 eV. Its points began at r²SCAN+rVV10's, and it had no search of its own for other sites or paths.", "PBEsol": "Converged in the same way at its own lattice constant (-0.3%), with a cutoff of 420 eV. Its points began at r²SCAN+rVV10's, and it had no search of its own for other sites or paths.", "HSE06+D3(BJ)": "Single points on r²SCAN+rVV10's structures, at 420 eV, with the search for lower electronic states. D3 has its published weights, under which its coefficients can jump along a path, so the barriers are HSE06's without it. Only each route's highest saddle was repeated.", "search": "The learned potential PET-OMat-S v1.0.0, corrected to this case's 18 r²SCAN+rVV10 points, proposed the structures. From 8 unlike places it found 2 sites and traced 3 paths between sites. Exchange with the surface's atoms isn't covered. Every energy here is DFT's, but which sites a saddle joins, and the stability of each point in other directions, rest on that corrected potential.", "left_out": "The energies have no zero-point or thermal part, and no spin–orbit coupling. The cell is neutral, and the surface has no defects but those named."}, "known_errors": ["Against 87 measured barriers on flat faces, mostly of metals, r²SCAN+rVV10's median error is 26% (0.08 eV), more often too high than too low, which misses our mark of 20%. Between cases that share an adatom or a substrate and differ by over 0.1 eV, it has the right order in 169 of 186 pairs, with a mean error of 47% of the mean difference. The measurements have errors too, and those of different laboratories sometimes differ severalfold. Only 9 of them aren't on metals (Ge(001), Si(001), TiO2(110), graphene), and there the median error is 31% (0.09 eV), or 26% in PBEsol.", "Against 26 measured adsorption energies of metal atoms, nearly all on metals, r²SCAN+rVV10's median error is 26% (0.53 eV; always guessing the measured median gives 15%), and it binds too strongly in 21. That misses our mark of 10%.", "A harder search from other starts, begun on another potential, was made for 10 random cases of this sort. It changed 1 of 8 barriers by over 0.03 eV (+0.03 eV), and 1 more had a value in only one of the searches. Rearranged structures are only met by chance, and it met one over 0.1 eV below the usual search's lowest in none of those cases. In one its lowest site was 0.4 eV (15%) higher.", "In 5 random cases on sheets, a wider cell changed barriers by a mean of 0.01 eV (2% of their mean size) and at most 0.02 eV, and adsorption energies by a mean of 0.03 eV (1% of their mean size) and at most 0.08 eV. In 1 case the larger cell gave no barrier."], "meanings": "An adsorption energy is from the clean slab and the free atom, and is negative where the atom binds. A barrier for hopping is the highest saddle on the lowest route that was found from the adatom's lowest site to a copy of it, less that site's energy. A structure counts as rearranged, and not as a site, if an atom of the slab has left its place, or if the adatom lies over 2 Å below where it would touch the slab from above (by covalent radii).", "doubts": ["Some of these results are doubtful; see the notes after them."], "energies_eV": {"barrier for hopping, in the easiest direction": {"r²SCAN+rVV10": 1.249, "HSE06": 1.15}, "adsorption energy": {"r²SCAN+rVV10": -3.204, "HSE06+D3(BJ)": -3.04}}, "agreement_between_methods": ["The barrier for hopping spans 0.146 eV among these 4 methods, or 12% of their mean size.", "The adsorption energy spans 0.790 eV among these 4 methods, or 23% of their mean size.", "They agree on the sign of each energy that more than one of them gives."], "rates_per_second": {"about": "At 25, 100, 250 and 400 °C, for crossing one copy of that saddle from the site that its barrier counts from, by transition-state theory with no tunnelling or recrossing. Every method takes r²SCAN+rVV10's prefactors, which treat the adatom alone, on a held slab, as a quantum harmonic oscillator. The prefactors haven't been checked against measurements, and an error of 0.1 eV in a barrier changes a rate 49-fold at 25 °C and 5.6-fold at 400 °C.", "hopping, in the easiest direction": {"prefactor": "1.4e13, 1.4e13, 1.4e13, 1.3e13 (from vibrations of 6.6, 6.6 and 6.9 THz at the site, and 3.5 and 6.7 THz across the saddle)", "r²SCAN+rVV10": "1.1e-8, 1.9e-4, 1.3e1, 6.0e3", "rev-vdW-DF2": "2.2e-9, 5.1e-5, 5.0e0, 2.9e3", "PBEsol": "1.8e-9, 4.4e-5, 4.4e0, 2.7e3", "HSE06": "5.2e-7, 4.1e-3, 1.1e2, 3.3e4", "fastest_over_slowest": "2.9e2, 94, 25, 12"}}, "routes_in_r²SCAN+rVV10": {"barrier for hopping, in the easiest direction": "Routes of this height span the whole plane. On the corrected potential one of them has 1 move, of 3.7 Å, and advances by (1.8, -3.2) Å."}, "sites_and_saddles_in_r²SCAN+rVV10": {"lowest site": {"nearest_neighbours_A": "3 S at 2.32, 1 Sn at 2.55", "height_over_the_clean_slab's_outermost_atom_A": 0.34, "most_displaced_atom_of_the_slab": "Sn, by 0.75 Å", "adatom's_Bader_charge_e": 1.05, "adatom's_Hirshfeld_moment_muB": 3.47, "cell's_moment_muB": 4.0, "highest_filled_and_lowest_empty_level_at_the_sampled_k_points_from_the_vacuum_eV": {"r²SCAN+rVV10": [-5.56, -5.03], "HSE06+D3(BJ)": [-6.01, -4.8]}, "atoms_around_the_adatom_A": "Cr 0.00 0.00 0.00; S 0.00 -2.31 -0.22; S -2.00 1.15 -0.22; S 2.00 1.15 -0.22; Sn 0.00 0.00 -2.55; Sn -1.85 3.18 -1.78; Sn 1.83 -3.19 -1.78; Sn 1.85 3.18 -1.78; Sn 3.68 0.01 -1.78; Sn -3.68 0.01 -1.78; Sn -1.83 -3.19 -1.78; S 0.00 2.29 -3.43; S 1.99 -1.15 -3.43; S -1.99 -1.15 -3.43"}, "saddle of the hop": {"energy_over_the_lowest_site_eV": 1.249, "place": "0.4 Å from the site above a chalcogen of the lower plane", "nearest_neighbours_A": "2 S at 2.34, 1 S at 2.53, 1 Sn at 2.97", "height_over_the_clean_slab's_outermost_atom_A": 0.99, "most_displaced_atom_of_the_slab": "S, by 0.32 Å", "adatom's_Bader_charge_e": 0.96, "adatom's_Hirshfeld_moment_muB": 4.18, "cell's_moment_muB": 5.0, "highest_filled_and_lowest_empty_level_at_the_sampled_k_points_from_the_vacuum_eV": {"HSE06+D3(BJ)": [-4.9, -4.79]}, "adatom's_rough_share_of_the_motion_along_the_path": 0.52, "atoms_around_the_adatom_A": "Cr 0.00 0.00 0.00; S -1.50 -1.55 -0.88; S 0.59 2.08 -0.88; S 2.04 -1.18 -0.92; Sn -1.49 0.86 -2.42; Sn 0.34 -2.37 -2.49; Sn 2.22 0.89 -2.49; S 0.36 -0.21 -3.88; S -3.33 1.92 -0.92"}}, "clean_surface": {"band_edges_on_a_Γ_centred_3x3_mesh_from_the_vacuum_eV": {"r²SCAN+rVV10": [-7.12, -5.16], "HSE06+D3(BJ)": [-7.41, -4.94]}, "the_same_at_the_k_points_of_the_adatom's_runs,_which_can_miss_the_edges": {"r²SCAN+rVV10": [-7.12, -5.16], "HSE06+D3(BJ)": [-7.41, -4.94]}}, "free_atom": {"moment_muB": {"r²SCAN+rVV10": 6.0, "rev-vdW-DF2": 6.0, "PBEsol": 6.0, "HSE06+D3(BJ)": 6.0}}, "notes_on_the_results": {"doubts": ["In r²SCAN+rVV10 the saddle of the hop has partly filled or nearly touching levels, so the energy and moment there may depend on the cell and the k-mesh, and no polaron was sought.", "For the lowest site, the program warned in rev-vdW-DF2 of reoriented spins.", "For the lowest site, the program warned in PBEsol of reoriented spins."]}, "run_times": ["r²SCAN+rVV10 scan of a sheet's lattice constant in the DFT code (3 atoms): 14 s on 8 vCPUs (AMD EPYC).", "r²SCAN+rVV10 relaxation of a clean slab (48 atoms): 58 s on 16 vCPUs (AMD EPYC).", "search for sites and paths on the learned potential PET-OMat-S v1.0.0 (49 atoms): 44 s on 8 vCPUs (Intel Xeon).", "r²SCAN+rVV10 single points that steer the search in the DFT code, 5 runs (49 atoms): 11 to 24 s each on one H100.", "search for sites and paths on the learned potential PET-OMat-S v1.0.0, corrected to the DFT points so far, 3 runs (49 atoms): 94 to 153 s each on 8 vCPUs (Intel Xeon).", "r²SCAN+rVV10 points that settle a minimum, and its search for lower states, in the DFT code (49 atoms): 28 s on one H100.", "r²SCAN+rVV10 points that settle a saddle, and its search for lower states, in the DFT code (49 atoms): 65 s on one H100.", "r²SCAN+rVV10 single point of a clean slab, with the search for lower states, in the DFT code (48 atoms): 57 s on 16 vCPUs (AMD EPYC).", "r²SCAN+rVV10 states of a free atom in the DFT code (1 atoms): 31 s on 8 vCPUs (AMD EPYC).", "r²SCAN+rVV10 single point of a clean slab, for its band edges, in the DFT code (48 atoms): 8 s on one H200.", "r²SCAN+rVV10 single points for the adatom's vibrations in the DFT code, 2 runs (49 atoms): 22 to 24 s each on one H100.", "rev-vdW-DF2 scan of a sheet's lattice constant in the DFT code (3 atoms): 21 s on 8 vCPUs (AMD EPYC).", "rev-vdW-DF2 relaxation of a clean slab, 2 runs (48 atoms): 14 to 67 s each on 16 vCPUs (AMD EPYC).", "rev-vdW-DF2 single point of a clean slab, with the search for lower states, in the DFT code (48 atoms): 38 s on 16 vCPUs (AMD EPYC).", "rev-vdW-DF2 states of a free atom in the DFT code (1 atoms): 19 s on 8 vCPUs (AMD EPYC).", "rev-vdW-DF2 points that settle a minimum, and its search for lower states, in the DFT code (49 atoms): 23 s on one H100.", "rev-vdW-DF2 points that settle a saddle, and its search for lower states, in the DFT code (49 atoms): 36 s on one H100.", "PBEsol scan of a sheet's lattice constant in the DFT code (3 atoms): 15 s on 8 vCPUs (AMD EPYC).", "PBEsol relaxation of a clean slab, 2 runs (48 atoms): 8 to 37 s each on 16 vCPUs (AMD EPYC).", "PBEsol single point of a clean slab, with the search for lower states, in the DFT code (48 atoms): 32 s on 16 vCPUs (AMD EPYC).", "PBEsol states of a free atom in the DFT code (1 atoms): 10 s on 8 vCPUs (AMD EPYC).", "PBEsol points that settle a minimum, and its search for lower states, in the DFT code (49 atoms): 21 s on one H100.", "PBEsol points that settle a saddle, and its search for lower states, in the DFT code (49 atoms): 37 s on one H100.", "HSE06+D3(BJ) single point of a clean slab, with the search for lower states, in the DFT code (48 atoms): 22 s on one H200.", "HSE06+D3(BJ) states of a free atom in the DFT code (1 atoms): 38 s on 8 vCPUs (AMD EPYC 9755).", "HSE06+D3(BJ) single point of a clean slab, for its band edges, in the DFT code (48 atoms): 8 s on one H200.", "HSE06+D3(BJ) single points, with the search for lower states, in the DFT code (49 atoms): 56 s on one H100."]}